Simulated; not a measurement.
{"formula": "Ca2TaWO6", "space_group": "P2_1/c", "property": "electric field gradients and quadrupole couplings", "method": {"name": "r²SCAN+U (U = 3 eV on W)", "program": "dft", "known_error": "In our tests on 74 crystals, none a known magnet or with a U, 83 quadrupole couplings lay typically 10% from the measured ones, but small ones can be far off, and in four salts with nearly degenerate d orbitals Fe's Mössbauer splittings were mostly 1.6 to 3 times too large."}, "notes": ["The gradients are for atoms at rest. Vzz is the tensor's principal value of largest size. A coupling is the size of eQVzz/h, for the isotope's tabulated quadrupole moment Q (Stone, IAEA, INDC(NDS)-0833, 2021). A site's number counts its element's sites in the structure's order.", "Spin–orbit coupling is left out, which can move the gradients at and beside Ta and W. In our tests it moved some heavy elements' by next to nothing, and Bi's in Bi₂Se₃ by over half.", "We haven't compared a gradient at W with measurement, so the known error doesn't cover it.", "The gradients are those of the magnetic state, whose order, uneven filling of the orbitals or slight distortion can give a site a gradient or an asymmetry that the structure's symmetry forbids. Where it makes a site's atoms differ, the largest is given. An NQR line leaves out the hyperfine field of that order, which would split it.", "The remaining notes are on the crystal's structure and ground state.", "A non-collinear magnetic order, of which none was calculated, may be lower.", "The gap in r²SCAN+U may be too narrow, but a U on Mo or W can also open a gap in a crystal that is really a metal.", "The magnetic orders were compared without spin–orbit coupling, which is strong on W, and can change which is lowest.", "r²SCAN+U can choose the wrong magnetic order, or give one to a crystal that really has none."], "caution": "Some of these results are doubtful; see the notes after them.", "structure": {"cell": {"a": 5.483, "b": 5.69, "c": 9.558, "beta": 124.64}, "sites": [["Ca", "4e", 0.266, 0.0522, 0.7528], ["Ta", "2a", 0, 0, 0], ["W", "2d", 0.5, 0, 0.5], ["O", "4e", 0.1418, 0.0389, 0.2418], ["O", "4e", 0.2481, 0.7132, 0.0568], ["O", "4e", 0.3393, 0.1934, 0.0464]], "relaxed_in": "r²SCAN+U (U = 3 eV on W)", "starting_structure": "a calculated one from the Alexandria database"}, "values": {"sites": {"Ca": {"Vzz_1e21_V_per_m2": -2.33, "asymmetry": 0.34, "isotope": "43Ca", "quadrupole_coupling_size_MHz": 2.3, "highest_NQR_line_MHz": 0.486}, "Ta": {"Vzz_1e21_V_per_m2": -4.75, "asymmetry": 0.88, "isotope": "181Ta", "quadrupole_coupling_size_MHz": 364, "highest_NQR_line_MHz": 71.6}, "W": {"Vzz_1e21_V_per_m2": -3.86, "asymmetry": 0.68}, "O1": {"Vzz_1e21_V_per_m2": 3.56, "asymmetry": 0.16, "Vzz_axis": "towards a neighbouring W", "isotope": "17O", "quadrupole_coupling_size_MHz": 2.21, "highest_NQR_line_MHz": 0.658}, "O2": {"Vzz_1e21_V_per_m2": 3.38, "asymmetry": 0.56, "Vzz_axis": "towards a neighbouring W", "isotope": "17O", "quadrupole_coupling_size_MHz": 2.09, "highest_NQR_line_MHz": 0.595}, "O3": {"Vzz_1e21_V_per_m2": 3.14, "asymmetry": 0.63, "Vzz_axis": "towards a neighbouring W", "isotope": "17O", "quadrupole_coupling_size_MHz": 1.94, "highest_NQR_line_MHz": 0.546}}}, "ground_state": {"method": "r²SCAN+U", "program": "dft", "energy_above_hull_meV_per_atom": 65, "magnetic_order": "antiferromagnetic"}, "notes_on_the_results": {"notes": ["By Löwdin's projections, O1's p orbital along the axis of Vzz holds 1.62 electrons, and the two across it 1.71 each on average; O2's p orbital along the axis of Vzz holds 1.62 electrons, and the two across it 1.71 each on average; O3's p orbital along the axis of Vzz holds 1.62 electrons, and the two across it 1.71 each on average. These counts move charge from anions to cations, so they compare only between sites with like neighbours, and to about 0.03 electron. In our tests an imbalance of under 0.2 electron followed the gradient poorly.", "Where the asymmetry is near 1, Vzz's sign and axis say little.", "The remaining notes are on the crystal's structure and ground state.", "The lowest calculated mixture of competing phases rests on the fitted energy of W, with which that metal's compounds are usually off by 0.1 eV for each of its atoms, and seldom by over 0.3. Alloys and other metal-rich compounds of W are left out in r²SCAN+U, and one of them might lower the mixture.", "In rougher runs, whose k-points may differ, another magnetic order lies only 1.1 meV per W above the one that is given, and has a gap in r²SCAN+U that is about 0.3 eV narrower.", "The ground state's band edges weren't searched for again with spin–orbit coupling, so its gap with that may be too wide."]}, "run_times": {"this_property": ["r²SCAN+U single point with electric field gradients (40 atoms, 80 k-points, spin-polarised): 81 s on 16 vCPUs (AMD EPYC).", "r²SCAN+U single point (40 atoms, 80 k-points, spin-polarised): 1.8 min on 16 vCPUs (AMD EPYC).", "Together these used 50 vCPU-minutes."]}}